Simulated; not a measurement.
{"formula": "CaGe2VO6", "space_group": "C2/c", "property": "relaxed structure and formation energy", "method": {"name": "r²SCAN+U (U = 1 eV on V)", "program": "dft", "known_error": "On oxides and halides with a U in our tests, it missed measured formation enthalpies by 0.03 eV per atom and volumes by 1% on average. Its competing phases and elements may have used any of our builds. Put on one zero, their energies agreed within 0.13 meV per atom in nine of ten, but about one magnetic run in fifty ended in another state."}, "notes": ["The hull is built from a list of measured and predicted phases of these elements, in the same method. Most of those were relaxed by a learned potential and then loosely by DFT, which in a few left the potential's cell as it was.", "The energies of the metals with a U, and of O₂, F₂ and Cl₂, each have a shift that is fitted to measured formation enthalpies.", "A label such as O1 counts that element's sites, in the structure's order.", "In our tests on oxides, the gap in r²SCAN with a U missed measured ones by 0.5 eV on average, and was about as often too wide as too narrow.", "r²SCAN+U can choose the wrong magnetic order, or give one to a crystal that really has none."], "values": {"formation_energy_eV_per_atom": -2.35, "energy_above_hull_meV_per_atom": 62, "band_gap_eV": 0.75, "gap_is_direct": false, "least_direct_gap_eV": 0.76, "density_g_per_cm3": 4.54, "volume_Å3_per_atom": 12.16, "magnetic_order": "antiferromagnetic", "kind_of_order_is_decided_in_this_method": true, "net_moment_μB_per_formula_unit": 0.0, "dimensions_of_bonding": 3, "is_polar": false, "nearest_neighbours_Å": {"Ge–O": 1.71, "V–O": 2.11, "Ca–O": 2.34}, "neighbours": {"Ca": "8 O at 2.34 to 2.75 Å", "Ge": "4 O at 1.71 to 1.81 Å [GeO₄ tetrahedron, angles 100 to 119°]", "V": "6 O (2 at 2.11, 2 at 2.15 and 2 at 2.17 Å) [VO₆ octahedron, angles 83 to 98°]", "O1": "1 Ge at 1.73 Å, 2 V at 2.15 and 2.17 Å and 1 Ca at 2.37 Å", "O2": "1 Ge at 1.71 Å, 1 V at 2.11 Å and 1 Ca at 2.34 Å", "O3": "2 Ge at 1.80 and 1.81 Å (128° apart) and 2 Ca at 2.58 and 2.75 Å"}, "shortest_distances_of_other_pairs_Å": {"V–V": 3.12, "Ca–Ge": 3.24, "Ge–Ge": 3.24, "Ca–V": 3.35, "Ge–V": 3.42}, "lowest_mixture_of_other_formulas": [{"formula": "Ca3Ge3V2O12", "space_group": "Ia-3d", "share_of_atoms": 0.667, "formation_energy_eV_per_atom": -2.657, "structure_is_from": "the Materials Project"}, {"formula": "GeO2", "space_group": "P4_2/mnm", "share_of_atoms": 0.225, "formation_energy_eV_per_atom": -1.917, "structure_is_from": "the Materials Project"}, {"formula": "V2O3", "space_group": "C2/c", "share_of_atoms": 0.083, "formation_energy_eV_per_atom": -2.517, "structure_is_from": "the Materials Project"}, {"formula": "Ge", "share_of_atoms": 0.025}], "energy_above_that_mixture_meV_per_atom": 62}, "structure": {"cell": {"a": 10.275, "b": 9.012, "c": 5.418, "beta": 104.23}, "sites": [["Ca", "4e", 0, 0.1965, 0.25], ["Ge", "8f", 0.2126, 0.0991, 0.7729], ["V", "4e", 0, 0.5854, 0.25], ["O", "8f", 0.1137, 0.4057, 0.1389], ["O", "8f", 0.134, 0.2604, 0.6514], ["O", "8f", 0.1415, 0.0333, 0.0239]], "relaxed_in": "r²SCAN+U (U = 1 eV on V)", "before_relaxation": {"source": "a calculated one from the Materials Project", "space_group": "P2_1/c", "cell": {"a": 10.349, "b": 9.303, "c": 5.423, "beta": 104.45}, "sites": [["Ca", "4e", 0.2344, 0.0467, 0.209], ["Ge", "4e", 0.029, 0.1522, 0.6667], ["Ge", "4e", 0.4586, 0.1551, 0.7765], ["V", "4e", 0.2557, 0.6581, 0.2317], ["O", "4e", 0.096, 0.5159, 0.2708], ["O", "4e", 0.11, 0.2346, 0.4439], ["O", "4e", 0.1417, 0.6655, 0.846], ["O", "4e", 0.3658, 0.6553, 0.6299], ["O", "4e", 0.3676, 0.0121, 0.6199], ["O", "4e", 0.4008, 0.1931, 0.0615]]}}, "notes_on_the_results": {"notes": ["DFT reaches this structure both by itself and after a learned potential has taken the relaxation's first steps. No distortion of lower symmetry was looked for, except any that an order of spins or orbitals brings, so the crystal may be unstable against one.", "The crystal's relaxation began in space group P2_1/c with 40 atoms in the primitive cell, and ended within 0.03 Å of the higher symmetry of space group C2/c.", "Through its 8 O, Ca shares edges with 2 Ca, 4 Ge and 3 V, and corners with 4 Ge. Through its 4 O, Ge shares edges with 2 Ca, and corners with 2 Ca, 2 Ge (Ge–O–Ge 128°) and 3 V. Through its 6 O, V shares edges with 3 Ca and 2 V, and corners with 6 Ge.", "The formation energy is relative to fcc Ca, diamond Ge, V's fitted energy and O₂'s fitted energy.", "No other structure of this formula was found to lie lower.", "Occupations of the d shells' natural orbitals, out of 1 for each spin, with U = 1 eV on V: V, majority 0.98 × 2, 0.97, 0.14 × 2 and minority 0.12 × 2, 0.04 × 3.", "The band gap is indirect, from the zone-boundary point k = (0, 0, 0.5) to Γ. The least direct gap lies at Γ. Here k is in the reciprocal axes of the conventional cell."]}, "run_times": {"relaxation_and_ground_state": ["The learned potential PET-OMat, first guess at the structure, which DFT may not use (40 atoms): 12 s on 4 vCPUs (AMD EPYC).", "r²SCAN+U single point, 19 runs: from 9 s (40 atoms, 20 k-points, spin-polarised) to 68 s (40 atoms, 54 k-points, spin-polarised, light settings) on 16 vCPUs, summing to 11 min.", "r²SCAN+U single point, 4 runs (40 atoms, spin-polarised): from 45 s (20 k-points) to 7.1 min (96 k-points) on 4 vCPUs, summing to 13 min.", "r²SCAN+U search for the lowest filling of the orbitals, 2 runs (40 atoms, 6 k-points, spin-polarised, light settings): 64 s to 2.2 min each on 4 vCPUs.", "r²SCAN+U relaxation, 3 runs (40 atoms, spin-polarised): from 61 s (84 k-points, 2 steps) to 94 s (54 k-points, 7 steps) on 16 vCPUs, summing to 4.1 min.", "r²SCAN+U relaxation, 2 runs (40 atoms, spin-polarised): 5 s (84 k-points, 2 steps) and 6 s (54 k-points, 4 steps) on one H100 GPU.", "r²SCAN+U relaxation (40 atoms, 20 k-points, spin-polarised, 6 steps): 1.9 min on 4 vCPUs (Intel Xeon 6975P-C).", "r²SCAN+U single point with band energies, 2 runs (20 atoms, 180 k-points, spin-polarised): 2.1 min (bands at 18 k-points) and 2.6 min (bands at 146 k-points) on 4 vCPUs.", "Together these used 5.5 vCPU-hours and 11 s of an H100."]}}